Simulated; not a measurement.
{"formula": "AgGaSe2", "space_group": "I-42d", "property": "relaxed structure and ground state", "method": {"name": "optB86b-vdW", "program": "VASP 6.6.1", "in_general": "The crystal is relaxed with density functional theory in VASP, a plane-wave PAW code, using optB86b-vdW, a nonlocal van der Waals functional, with spin. DFT starts from a learned potential's guess (PET-MAD or PET-OMat) where that lies near the starting structure, and from the starting structure too where the guess goes far. A few collinear magnetic orders are tried wherever a moment survives, and the relaxation keeps the starting symmetry unless such an order lowers it. All this is at 0 K, for perfectly ordered crystals, without zero-point energy, spin–orbit coupling or a Hubbard U. VASP gives the energies, forces and stresses, and our own optimiser moves the atoms and the cell, with the stress corrected for the finite cutoff."}, "values": {"volume_Å3_per_atom": 25.07, "density_g_per_cm3": 5.56, "formation_energy_eV_per_atom": -0.395, "band_gap_eV": 0.18, "least_direct_gap_eV": 0.18, "magnetic_order": "none"}, "structure": {"cell": {"a": 6, "c": 11.141}, "sites": [["Ag", "4a", 0, 0, 0], ["Ga", "4b", 0, 0, 0.5], ["Se", "8d", 0.2769, 0.25, 0.125]], "relaxed_in": "optB86b-vdW", "starting_structure": "a measured one from the Crystallography Open Database", "before_relaxation": {"space_group": "I-42d", "cell": {"a": 5.973, "c": 10.88}, "sites": [["Ag", "4a", 0, 0, 0], ["Ga", "4b", 0, 0, 0.5], ["Se", "8d", 0.27, 0.25, 0.125]]}}, "measured": ["Measured at an unlisted temperature: a = 5.973 Å and c = 10.880 Å (Hahn et al., Zeitschrift für anorganische und allgemeine Chemie, 1953; COD 1509351). The relaxed volume is 3.3% larger. In the measured cell, the relaxed fractional coordinates put every atom within 0.05 Å of its measured place."], "notes_on_the_results": {"notes": ["Relaxed AgGaSe₂: space group I-42d, 8 atoms in the primitive cell, 25.07 Å³ per atom, 5.56 g/cm³", "Neighbours: Ag has 4 Se at 2.64 Å [AgSe₄ tetrahedron, angles 106 to 116°]. Ga has 4 Se at 2.45 Å [GaSe₄ tetrahedron]. Se has 2 Ga at 2.45 Å and 2 Ag at 2.64 Å.", "Formation energy: −0.395 eV per atom, from fcc Ag (space group Fm-3m), α-Ga (space group Cmce) and trigonal Se (space group P3_121).", "Magnetism: no moments survive from a start with parallel spins.", "Band gap (optB86b-vdW): 0.18 eV, direct, at Γ."]}, "run_times": {"this_calculation": ["VASP, optB86b-vdW single point, 3 runs (8 atoms): from 32 s (3×3×3 k-mesh, spin-polarised, light settings) to 59 s (5×5×5 k-mesh) on 16 vCPUs, summing to 2.5 min.", "The learned potential PET-OMat, finite-difference Hessian to precondition DFT's relaxation (8 atoms): 7 s on 4 vCPUs (AMD EPYC).", "VASP, optB86b-vdW relaxation (8 atoms, 75 k-points, 3 steps): 94 s on 16 vCPUs (AMD EPYC).", "VASP, optB86b-vdW single point with band energies (8 atoms, 5×5×5 k-mesh, bands at 76 k-points): 1.9 min on 16 vCPUs (AMD EPYC).", "Together these used 95 vCPU-minutes."]}}